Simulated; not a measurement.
{"formula": "C2H12F6N2O6P2U2", "space_group": "P-1", "property": "effective masses", "method": {"name": "r²SCAN+rVV10 without spin–orbit coupling or phonons, as the bare bands' conductivity masses, averaged over each edge's carriers at 300 K", "program": "The DFT code and BoltzTraP2 26.3.1"}, "notes": ["A carrier's mass is the harmonic mean over directions.", "The distance to the next band is the least at one k-point, among the states within 0.1 eV of the edge.", "A density-of-states mass is that of one band with both spins which would hold as many carriers.", "The moments are held in their order, which a real crystal may have lost at 300 K. Another order, even of nearly the same energy, can halve or double a heavy mass.", "Values are capped at 50 mₑ. A heavier mass is only rough, and the interpolation's noise can make it far too light.", "In reality an actinide's 5f bands are much changed by spin–orbit coupling and by correlation, which are left out, so the figures for any edge that is made of them are only a rough guide.", "Coordinates of k are in the reciprocal axes of the conventional cell.", "The remaining notes are on the crystal's structure and ground state.", "A partly filled 5f shell has several states in r²SCAN, and a calculation can end in one that is up to 0.1 eV per atom above the lowest, with another gap and another ranking of the magnetic orders.", "The ground state's moments on uranium are the spins alone, without the orbital moments that spin–orbit coupling brings. The real moments on uranium, and their order, may be quite different, or they may vanish.", "r²SCAN puts the filled 5f levels of uranium too high and the empty ones too low, so the real gap may be much wider than r²SCAN's.", "With spin–orbit coupling a gap in r²SCAN+rVV10 is usually too narrow, so it needn't be nearer the real one than the gap without.", "r²SCAN+rVV10 can choose the wrong magnetic order, or give one to a crystal that really has none."], "caution": "Some of these results are doubtful; see the notes after them.", "structure": {"cell": {"a": 6.305, "b": 7.205, "c": 7.768, "alpha": 90.41, "beta": 106.42, "gamma": 110.98}, "sites": [["N", "2i", 0.0955, 0.4336, 0.3087], ["H", "2i", -0.05, 0.2752, 0.4973], ["H", "2i", 0.0135, 0.3168, 0.2067], ["H", "2i", 0.1192, 0.5663, 0.2529], ["H", "2i", 0.2323, 0.6141, 0.6502], ["H", "2i", 0.2639, 0.4394, 0.3755], ["H", "2i", 0.3766, 0.1069, 0.4382], ["U", "2i", 0.4126, 0.2249, 0.8939], ["C", "2i", 0.0522, 0.5921, 0.5683], ["P", "2i", 0.2315, 0.0023, 0.2676], ["O", "2i", 0.0232, 0.0787, 0.7214], ["O", "2i", 0.2634, 0.156, 0.1329], ["O", "2i", 0.3115, 0.8321, 0.2356], ["F", "2i", 0.2805, 0.4904, 0.9556], ["F", "2i", 0.3128, 0.879, 0.8835], ["F", "2i", 0.4185, 0.3893, 0.6597]], "relaxed_in": "r²SCAN+rVV10", "starting_structure": "a measured one from the Crystallography Open Database"}, "values": {"electron_mass_mₑ": "over 50", "electron_masses_by_direction_mₑ": {"at 16° from a": "over 50", "at 20° from [111]": "over 50", "at 14° from [01−1]": "over 50"}, "electron_mass_within_layers_mₑ": "over 50", "electron_density_of_states_mass_mₑ": 19, "effective_density_of_conduction_states_at_300_K_per_cm3": 2.1e+21, "conduction_bottom_at": "zone-boundary point k = (0.5, 0, −0.5)", "distance_to_the_next_conduction_band_of_its_spin_eV": 0.01, "distance_to_the_conduction_bottom_of_the_other_spin_eV": 0.95, "hole_mass_mₑ": 24, "hole_masses_by_direction_mₑ": {"along b": 9.8, "at 18° from the normal to the bc plane": 44, "normal to the ab plane": "over 50"}, "hole_mass_within_layers_mₑ": 16, "hole_density_of_states_mass_mₑ": 9.6, "effective_density_of_valence_states_at_300_K_per_cm3": 7.5e+20, "valence_top_at": "zone-boundary point k = (0.5, 0, −0.5)", "distance_to_the_next_valence_band_of_its_spin_eV": 0.0, "distance_to_the_valence_top_of_the_other_spin_eV": 2.87}, "ground_state": {"method": "r²SCAN+rVV10", "program": "dft", "energy_above_hull_meV_per_atom": 40, "magnetic_order": "ferromagnetic", "kind_of_order_is_decided_in_this_method": false}, "notes_on_the_results": {"notes": ["Electrons, whose edge lies at the zone-boundary point k = (0.5, 0, −0.5): 84 mₑ at 16° from a, 230 at 20° from [111] and 310 at 14° from [01−1], with a harmonic mean of 150. Within the layers the mass runs from 85 mₑ at 16° from a to 260 at 5° from b, with a harmonic mean of 130. Their density-of-states mass, that of one band with both spins which would hold as many carriers as all their valleys do, is 19.3 mₑ. At the edge's own wavevector, the next band of its spin lies 0.03 eV higher. Among the states within 0.1 eV of the edge, that vertical distance falls to about 0.01 eV. The other spin's edge lies about 0.95 eV higher.", "Holes, whose edge lies at the zone-boundary point k = (0.5, 0, −0.5): 9.85 mₑ along b, 44.1 at 18° from the normal to the bc plane and 750 normal to the ab plane, with a harmonic mean of 23.9. Within the layers the mass runs from 9.85 mₑ along b to 44.1 at 18° from the normal to the bc plane, with a harmonic mean of 16.1. Their density-of-states mass, that of one band with both spins which would hold as many carriers as all their valleys do, is 9.61 mₑ. At the edge's own wavevector, the next band of its spin lies 0.16 eV lower. Among the states within 0.1 eV of the edge, that vertical distance falls to zero. The other spin's edge lies about 2.87 eV lower.", "The gap of these bands, 0.98 eV, is well under HSE06's, 3.38, so their edges may be other states than the real ones, or have other shapes.", "The remaining notes are on the crystal's structure and ground state.", "The magnetic order is undecided, since the lowest states are too close to rank with confidence.", "The gap depends on the order: in r²SCAN+rVV10 and on the same k-points, another state, with opposed spins and no net moment, has a gap that is 0.05 eV wider."], "on_the_method": {"known_error": "We have no test on magnets or on bands as narrow as its electrons' and holes', whose masses depend strongly on the functional, and whose real carriers often hop as small polarons."}}, "run_times": {"this_property": ["r²SCAN+rVV10 single point with band energies, 4 runs (32 atoms, 144 k-points, spin-polarised): from 2.5 min to 3.3 min (both of those: bands at 320 k-points) on 16 vCPUs (AMD EPYC), summing to 11 min.", "BoltzTraP2, band interpolation and Boltzmann transport (32 atoms, 9 bands, 222 irreducible k-points): 5 s on 4 vCPUs (Intel Xeon).", "Together these used 3.0 vCPU-hours."]}}